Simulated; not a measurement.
{"formula": "Ca2NiAsO6", "space_group": "P2_1/m", "property": "band gap and magnetic moments under pressure", "method": {"name": "r²SCAN+U (U = 2.4 eV on Ni), from cells of slightly less and more volume with the shape and atoms relaxed, at 0 K", "program": "dft", "known_error": "In our tests of r²SCAN on nine mostly stiff crystals without moments, the gap's dE/d ln V was on average 1.0 eV from the measured one and its dE/dP 7 meV per GPa, though a soft crystal's error per GPa can be many times that, and those tests say nothing of a magnet's slopes."}, "notes": ["The remaining notes are on the crystal's structure and ground state.", "In our tests on oxides, the gap in r²SCAN with a U missed measured ones by 0.5 eV on average, and was about as often too wide as too narrow.", "r²SCAN+U can choose the wrong magnetic order, or give one to a crystal that really has none."], "caution": "Some of these results are doubtful; see the notes after them.", "structure": {"cell": {"a": 5.29, "b": 7.393, "c": 5.397, "beta": 87.91}, "sites": [["Ca", "2e", 0.0108, 0.25, 0.5564], ["Ca", "2e", 0.4919, 0.25, 0.0428], ["Ni", "2a", 0, 0, 0], ["As", "2d", 0.5, 0, 0.5], ["O", "2e", 0.5824, 0.25, 0.4826], ["O", "2e", 0.9258, 0.25, 0.9848], ["O", "4f", 0.2303, 0.0366, 0.3122], ["O", "4f", 0.3052, 0.0393, 0.7842]], "relaxed_in": "r²SCAN+U (U = 2.4 eV on Ni)", "starting_structure": "a calculated one from the Open Quantum Materials Database"}, "values": {"gap_slope_with_pressure_meV_per_GPa": null, "gap_slope_with_log_volume_eV": null, "least_direct_gap_slope_with_log_volume_eV": -0.89, "log_moment_slope_with_log_volume": 1.56, "hydrostatic_bulk_modulus_GPa": 154}, "ground_state": {"method": "r²SCAN+U", "program": "dft", "energy_above_hull_meV_per_atom": 134, "band_gap_eV": 0.28, "magnetic_order": "antiferromagnetic"}, "notes_on_the_results": {"notes": ["With 1% less and more volume (steps of 0.01 in ln V), and the shape and atoms relaxed, in the same magnetic order, the pressure changes by +1.58 and −1.50 GPa, which is a bulk modulus of 154 GPa. Each 1% of volume changes a by 0.30%, b by 0.29% and c by 0.41%, and the angles too.", "The r²SCAN+U gap changes by +6 meV when squeezed and by −11 meV when stretched. Those make no single slope, as the top of the valence bands moves to another k-point when squeezed. The squeezed side alone gives a dE/d ln V of −0.55 eV and the stretched side −1.06, and neither counts as a result.", "The least direct gap changes by +9 meV when squeezed and by −9 meV when stretched, so its dE/d ln V is −0.89 eV and its dE/dP is 5.8 meV per GPa.", "The integral of the spin density's size, which is 0.18 μB per atom, changes by −1.56% when squeezed and by +1.57% when stretched, so d ln m/d ln V is 1.56.", "A slope of under 1 eV in the volume is within the method's error, so even its sign is unsure."]}, "run_times": {"this_property": ["r²SCAN+U relaxation in a fixed cell, 9 runs (40 atoms, 96 k-points, spin-polarised): from 50 s (1 step) to 2.4 min (5 steps) on 16 vCPUs (AMD EPYC), summing to 13 min.", "r²SCAN+U single point with band energies, 3 runs (40 atoms, 96 k-points, bands at 115 k-points, spin-polarised): 99 s to 1.9 min each on 16 vCPUs (AMD EPYC), summing to 5.4 min.", "Together these used 5.0 vCPU-hours."]}}